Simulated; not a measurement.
{"title": "Co-reactant's ligand exchange, on α-cristobalite SiO₂(101) with 4.9 single silanols per nm²: first MoCl₅ binds at O–H and loses Cl as HCl; and in this step iPrOH replaces the grafted group's Cl with OiPr, releasing HCl", "sort": "co-reactant's ligand exchange", "process": "Steps of this sort occur in a co-reactant's half-cycle of atomic layer deposition. These molecules and this surface are one of many combinations that were calculated for comparison, and need not be a working process.", "equation": "O–MoCl₄* + iPrOH → O–MoCl₃(OiPr)* + HCl", "notation": "A star marks what is bound to the surface. The atoms before a grafted atom count the surface's hydrogens that its ligands have taken, and it may be bonded to more.", "surface": "α-cristobalite SiO₂(101) with 4.9 single silanols per nm², carrying the product of O–H* + MoCl₅ → O–MoCl₄* + HCl. Its Mo atom is bonded to one O of the face's own", "molecules": ["MoCl₅, molybdenum pentachloride", "iPrOH, isopropanol", "HCl, hydrogen chloride"], "series": [{"series": "on α-cristobalite SiO₂(101) with 4.9 single silanols per nm²: first MCl₅ binds at O–H and loses Cl as HCl; and in this step iPrOH replaces the grafted group's Cl with OiPr, releasing HCl", "what_changes": "the central atom M", "here": "Mo"}, {"series": "on α-cristobalite SiO₂(101) with 4.9 single silanols per nm²: first a precursor of Mo binds at O–H and loses Cl as HCl; and in this step iPrOH replaces the grafted group's Cl with OiPr, releasing HCl", "what_changes": "the rest of the precursor", "here": "MoCl₅"}, {"series": "on α-cristobalite SiO₂(101) with 4.9 single silanols per nm²: first MoCl₅ binds at O–H and loses Cl as HCl; and in this step HY replaces the grafted group's Cl with Y, releasing HCl", "what_changes": "the molecule HY", "here": "iPrOH"}], "method": {"slab": "The slab was cut from the bulk crystal, with two sheets of tetrahedra. Its lowest layers are held at the bulk's places, and their cut bonds are capped with H. Its top was annealed with the learned potential PET-MAD-S 1.6, and r²SCAN+rVV10 then chose among several forms. The cell has r²SCAN+rVV10's own lattice constants. For this record DFT relaxed all but the 40 held atoms of the slab's 116 (MoSi₃₂H₁₅O₆₄Cl₄), in a periodic cell of 12.86 by 12.86 Å at 99° (1.63 nm²) that is 27.5 Å high.", "dft": "Plane-wave PAW DFT in our DFT code, with a cutoff of 540 eV (around which the plane waves fade out), the Γ point alone, Gaussian smearing of 0.01 eV and a dipole correction. Each gas is one molecule in a box, at the same cutoff. Structures were converged on r²SCAN+rVV10's own forces, to 0.03 eV/Å unless a doubt says otherwise, by our optimiser, in which a learned potential only chooses the next point. Each energy is then a single point with a search for lower electronic states, magnetic ones included. The values in HSE06-D3(BJ), rev-vdW-DF2 and RPBE are such single points on r²SCAN+rVV10's structures, and not those methods' own minima or saddles. RPBE has no dispersion term, so can put a state that dispersion binds, as it does a large adsorbed molecule, far too high.", "search": "Paths were searched with the potential PET-MAD (PET-MAD-S 1.6, learned from r²SCAN without spin), with D3(BJ) added. From 12 choices of reacting atoms it relaxed 214 poses with the bonds half made, tried to climb from 32 of them to saddles, and drove the bonds from 20 other starts, and found 27 paths, repeats included. The choices were of these sorts: at the grafted Mo, with the molecule's hydrogen going straight to the Cl; at the grafted Mo, with the molecule's proton passed on by an OH bonded to one Si. A second learned potential made 180 further searches for saddles and relaxed 200 poses of the adsorbed gas. 9 of the lowest paths were then tried in DFT. The record gives one that runs downhill from the gas if there is one, and otherwise the lowest, preferring those without side reactions. Each saddle has a negative curvature in DFT, and was followed down on both sides. A lower path, or another reaction altogether, may exist. Any barrier between the gas and the path's start wasn't searched for in DFT.", "clusters": "A value “on a cluster” is the slab's in HSE06-D3(BJ), plus the named method's less HSE06-D3(BJ)'s on C3H13Cl4MoO3Si, which is cut from each structure around the reacting atoms, with H on its 4 cut bonds. A gas is its own cluster. Those runs are our DFT code's, all-electron and scalar-relativistic, with the functionals in x2c-TZVPPall with added diffuse functions, and with no counterpoise correction. CCSD(T) is on restricted Hartree–Fock orbitals, with a frozen core and frozen natural orbitals, in x2c-TZVPPall, and MP2 adds the step to x2c-QZVPPall with diffuse functions, without extrapolating. Whatever the cluster leaves out, such as most of a molecule's binding by dispersion, stays the hybrid's. As a test of the cut, the change from r²SCAN+rVV10 to HSE06-D3(BJ) in the barrier differs by 0.00 eV between cluster and slab, or 1% of that value.", "zero_point_terms": "They are harmonic, from the vibrations of 13 atoms at and around the reacting bonds, with all the others held. Each is for r²SCAN+rVV10's own states, and needn't suit a method whose value is between others. None is given for a value whose free molecule isn't wholly among those atoms.", "warnings": "The optimiser's points go through the program's interface for dynamics, which can warn of a trajectory's energy whenever the search jumps to an unrelated structure. A real change of electronic state at a given structure shows against its single point, and is then listed as a doubt."}, "known_errors": ["This sort of step missed our check against measurements. Against 4 measured apparent activation energies, of silanes with silica's OH and of water with Al–CH₃, with zero-point terms added, r²SCAN+rVV10 was off by 0.27 eV on average (31% of their mean size), and too low in 2. On the same structures the error was 0.26 eV (30%) in HSE06-D3(BJ), 0.28 eV (33%) in rev-vdW-DF2, 0.48 eV (56%) in RPBE. Of 5 differences over 0.3 eV between those cases, r²SCAN+rVV10 had the right sign in 3, and was off by 0.45 eV (55%) on average. One reference was measured in supercritical CO₂, and one is our slope through two measured rates. No barrier of a metal precursor, or on a nitride, was checked. As a rough test of energies, one molecule's ligand exchanges in r²SCAN+rVV10 released this share of a whole cycle's measured heat, which includes the film's condensation: 72% for Al₂O₃.", "In 97 random steps of this kind, searched with one potential, a second search with twice the tries found a path more than 0.1 eV lower, or one with no barrier, in 16, where barriers averaged 0.9 eV. Three slower ones hadn't ended, and neither search can find a mechanism that wasn't among its routes.", "On our structures, mostly of non-metals, VASP's single points repeated 133 of r²SCAN+rVV10's barriers to 0.008 eV on average (1% of their mean size), and 159 reaction energies to 0.012 eV (1%). A finer k-mesh moved such values by under 0.01 eV on average (under 1%), and by 0.17 eV at most.", "Energies are electronic ones, extrapolated to no smearing, with no zero-point, thermal or entropy terms and no spin–orbit coupling. They hold for this slab and coverage, and the slab's size wasn't varied for this case."], "doubts": ["Some of these results are doubtful; see the notes after them."], "reacting_bonds": {"site_and_mechanism": "at the grafted Mo, with the molecule's proton passed on by an OH bonded to one Si", "bonds_to_form": ["Mo112–O120", "H128–O105", "H102–Cl115"], "bonds_to_break": ["O120–H128", "O105–H102"], "bonds_free_to_break_or_stay": ["Mo112–Cl115"]}, "outcome": "One saddle was found on the path. The path's largest rise is from the path's start to the products apart.", "values": [{"quantity": "barrier", "definition": "The energy of the saddle less that of the path's start.", "eV": {"r²SCAN+rVV10": 0.82, "CCSD(T) on a cluster": 0.93, "HSE06-D3(BJ)": 0.89, "rev-vdW-DF2": 0.77, "RPBE": 0.85, "ωB97M-V on a cluster": 0.97}, "agreement": "The slab's 3 methods with dispersion span 0.12 eV, or 15% of r²SCAN+rVV10's value.", "zero_point_term_to_add_eV": {"r²SCAN+rVV10": -0.15}}, {"quantity": "saddle's energy from the gas", "definition": "The energy of the saddle less that of the reactants apart. It's negative where the saddle lies below the gas's level.", "eV": {"r²SCAN+rVV10": -0.44, "CCSD(T) on a cluster": -0.27, "HSE06-D3(BJ)": -0.21, "rev-vdW-DF2": -0.34, "RPBE": 0.83, "ωB97M-V on a cluster": -0.18}, "agreement": "The slab's 3 methods with dispersion agree on the sign, and span 0.23 eV, or 52% of r²SCAN+rVV10's value. RPBE, without dispersion, has the opposite sign to r²SCAN+rVV10."}, {"quantity": "reverse barrier", "definition": "The energy of the saddle less that of the path's end.", "eV": {"r²SCAN+rVV10": 0.01, "CCSD(T) on a cluster": 0.08, "HSE06-D3(BJ)": 0.02, "rev-vdW-DF2": 0.01, "RPBE": 0.07, "ωB97M-V on a cluster": 0.07}, "agreement": "The slab's 3 methods with dispersion span 0.01 eV.", "zero_point_term_to_add_eV": {"r²SCAN+rVV10": -0.04}}, {"quantity": "largest rise", "definition": "Each method's own largest rise from one state to a later one, between the reactants and the products, among the states that it calculated. In r²SCAN+rVV10 it's from the path's start to the products apart.", "eV": {"r²SCAN+rVV10": 1.3, "CCSD(T) on a cluster": 1.15, "HSE06-D3(BJ)": 1.21, "rev-vdW-DF2": 1.16, "RPBE": 0.85, "ωB97M-V on a cluster": 1.19}, "agreement": "The slab's 3 methods with dispersion span 0.14 eV, or 11% of r²SCAN+rVV10's value.", "zero_point_term_to_add_eV": {"r²SCAN+rVV10": -0.17}}, {"quantity": "adsorption energy", "definition": "The energy of the path's start less that of the reactants apart. It's negative where the gas binds, before it reacts. Only places near the reacting sites were searched.", "eV": {"r²SCAN+rVV10": -1.26, "CCSD(T) on a cluster": -1.19, "HSE06-D3(BJ)": -1.11, "rev-vdW-DF2": -1.11, "RPBE": -0.03, "ωB97M-V on a cluster": -1.15}, "agreement": "The slab's 3 methods with dispersion agree on the sign, and span 0.15 eV, or 12% of r²SCAN+rVV10's value."}, {"quantity": "reaction energy", "definition": "The energy of the products apart less that of the reactants apart. It's negative where the step releases energy. The surface after was relaxed from this path's end, and may not be in its lowest form.", "eV": {"r²SCAN+rVV10": 0.03, "CCSD(T) on a cluster": -0.04, "HSE06-D3(BJ)": 0.1, "rev-vdW-DF2": 0.05, "RPBE": 0.42, "ωB97M-V on a cluster": 0.03}, "agreement": "The slab's 3 methods with dispersion agree on the sign, and span 0.07 eV. CCSD(T) on a cluster has the opposite sign to r²SCAN+rVV10."}, {"quantity": "reaction energy to the lowest product found", "definition": "The same equation's energy, to the lowest product of a separate search over sites and conformers, which a learned potential proposed and DFT relaxed. No path to that product was calculated. This case's series take this value. Its route or site, before it relaxed: at the grafted Mo, with the molecule's hydrogen going straight to the Cl. In it Mo112 is bonded to O120, O98, Cl114, O105, Cl116 and Cl115; O120 is bonded to C118 and Mo112.", "eV": {"r²SCAN+rVV10": -0.63, "HSE06-D3(BJ)": -0.45, "rev-vdW-DF2": -0.56, "RPBE": 0.11}, "agreement": "The slab's 3 methods with dispersion agree on the sign, and span 0.18 eV, or 29% of r²SCAN+rVV10's value. RPBE, without dispersion, has the opposite sign to r²SCAN+rVV10."}, {"quantity": "reaction energy before anything leaves", "definition": "The energy of the path's end less that of the reactants apart.", "eV": {"r²SCAN+rVV10": -0.45, "CCSD(T) on a cluster": -0.35, "HSE06-D3(BJ)": -0.24, "rev-vdW-DF2": -0.35, "RPBE": 0.76, "ωB97M-V on a cluster": -0.25}, "agreement": "The slab's 3 methods with dispersion agree on the sign, and span 0.21 eV, or 47% of r²SCAN+rVV10's value. RPBE, without dispersion, has the opposite sign to r²SCAN+rVV10."}, {"quantity": "desorption energy of what leaves", "definition": "The energy of the products apart less that of the path's end. It includes the surface's relaxation afterwards, and no barrier to it was searched for.", "eV": {"r²SCAN+rVV10": 0.48, "CCSD(T) on a cluster": 0.3, "HSE06-D3(BJ)": 0.33, "rev-vdW-DF2": 0.4, "RPBE": -0.34, "ωB97M-V on a cluster": 0.29}, "agreement": "The slab's 3 methods with dispersion agree on the sign, and span 0.15 eV, or 31% of r²SCAN+rVV10's value. RPBE, without dispersion, has the opposite sign to r²SCAN+rVV10.", "zero_point_term_to_add_eV": {"r²SCAN+rVV10": -0.06}}], "rate_constants": {"about": "log₁₀ of rates in s⁻¹ over one saddle at one site, by harmonic transition-state theory. Each takes its method's energies, and r²SCAN+rVV10's quantum vibrations of the atoms that the zero-point terms cover, with those under 50 cm⁻¹ raised to that. The spread is that of the methods with dispersion. It isn't the whole error, since tunnelling, other paths, anharmonic motion and the other atoms' entropy are left out. None is given where a barrier is too low for the theory, or from a molecule that the method binds by under 3kT. They haven't been checked against measurements, and aren't rates of growth or etching.", "tables": [{"of": "From the path's start over the saddle. The molecule can desorb instead, so this doesn't rank gases by how readily they react. The products lie above this saddle, so the whole step can be far slower.", "rates": [{"celsius": 100, "log10_per_second": {"r²SCAN+rVV10": 3.2, "CCSD(T) on a cluster": 1.8, "HSE06-D3(BJ)": 2.3, "rev-vdW-DF2": 3.9, "RPBE": null, "ωB97M-V on a cluster": 1.2}, "spread_in_decades": 2.7}, {"celsius": 200, "log10_per_second": {"r²SCAN+rVV10": 5.1, "CCSD(T) on a cluster": 4.0, "HSE06-D3(BJ)": 4.4, "rev-vdW-DF2": 5.6, "RPBE": null, "ωB97M-V on a cluster": 3.5}, "spread_in_decades": 2.1}, {"celsius": 300, "log10_per_second": {"r²SCAN+rVV10": 6.4, "CCSD(T) on a cluster": 5.5, "HSE06-D3(BJ)": 5.8, "rev-vdW-DF2": 6.8, "RPBE": null, "ωB97M-V on a cluster": 5.1}, "spread_in_decades": 1.7}, {"celsius": 400, "log10_per_second": {"r²SCAN+rVV10": 7.3, "CCSD(T) on a cluster": 6.5, "HSE06-D3(BJ)": 6.7, "rev-vdW-DF2": 7.6, "RPBE": null, "ωB97M-V on a cluster": 6.1}, "spread_in_decades": 1.5}]}, {"of": "Backwards from the path's end over the saddle. The molecule can desorb instead, so this doesn't rank gases by how readily they react.", "rates": [{"celsius": 100, "log10_per_second": {"r²SCAN+rVV10": null, "CCSD(T) on a cluster": 11.8, "HSE06-D3(BJ)": null, "rev-vdW-DF2": null, "RPBE": null, "ωB97M-V on a cluster": 11.9}}, {"celsius": 200, "log10_per_second": {"r²SCAN+rVV10": null, "CCSD(T) on a cluster": 11.9, "HSE06-D3(BJ)": null, "rev-vdW-DF2": null, "RPBE": null, "ωB97M-V on a cluster": 12.0}}, {"celsius": 300, "log10_per_second": {"r²SCAN+rVV10": null, "CCSD(T) on a cluster": 12.0, "HSE06-D3(BJ)": null, "rev-vdW-DF2": null, "RPBE": null, "ωB97M-V on a cluster": 12.0}}, {"celsius": 400, "log10_per_second": {"r²SCAN+rVV10": null, "CCSD(T) on a cluster": 12.0, "HSE06-D3(BJ)": null, "rev-vdW-DF2": null, "RPBE": null, "ωB97M-V on a cluster": 12.1}}]}]}, "states": {"about": "All of these are r²SCAN+rVV10's, unless a key names another method. An atom's number is its place in the cell, and a bonded neighbour is any atom within about 1.3 times the sum of the covalent radii, which at a saddle can be a mere contact. Energies count from the surface before the step, with any arriving gas far away. An imaginary wavenumber is from DFT's curvature along a direction that the optimiser's model gave, so its size is a lower limit. Stiff vibrations are the harmonic ones above 1300 cm⁻¹, of the atoms around the reacting bonds alone. Atoms' moments are Hirshfeld's. A slab's gap and edges are those of the whole thin slab at its k-points, surface states and underside included, so they aren't the material's own. Where a molecule has no bound empty level, its LUMO is a state of its box. The dipole is the whole cell's, and is positive where its positive end is on top.", "in_order": [{"state": "the surface before the step", "is": "a minimum", "lengths_Å": {"H102–Cl115": 3.42, "O105–H102": 0.97, "Mo112–Cl115": 2.25}, "stiff_vibrations_per_cm": [3707], "bonded_neighbours_Å": {"H102": "O105 0.97", "O105": "H102 0.97, Si81 1.62", "Mo112": "O98 1.79, Cl115 2.25, Cl116 2.25, Cl114 2.29, Cl113 2.39", "Cl115": "Mo112 2.25"}, "bader_charges_e": {"H102": 0.62, "O105": -1.46, "Mo112": 2.23, "Cl115": -0.42}, "moments_muB": {"cell": 1.0, "Mo112": 0.78}, "gap_eV": {"r²SCAN+rVV10": 0.9, "HSE06-D3(BJ)": 2.12}, "band_edges_from_the_vacuum_eV": {"r²SCAN+rVV10": {"highest_filled": -6.77, "lowest_empty": -5.87}, "HSE06-D3(BJ)": {"highest_filled": -7.68, "lowest_empty": -5.55}}, "dipole_e_Å": -0.21}, {"state": "the arriving gas", "is": "a molecule of C₃H₈O", "lengths_Å": {"O120–H128": 0.96}, "stiff_vibrations_per_cm": [1339, 1392, 2952, 3811], "bonded_neighbours_Å": {"O120": "H128 0.96, C118 1.43", "H128": "O120 0.96"}, "bader_charges_e": {"O120": -1.11, "H128": 0.55}, "homo_lumo_gap_eV": {"r²SCAN+rVV10": 6.31, "HSE06-D3(BJ)": 6.9}}, {"state": "the path's start", "is": "a minimum", "energy_eV": -1.26, "lengths_Å": {"Mo112–O120": 2.14, "H128–O105": 1.7, "H102–Cl115": 2.97, "O120–H128": 0.99, "O105–H102": 0.97, "Mo112–Cl115": 2.31}, "stiff_vibrations_per_cm": [1336, 1473, 3083, 3224, 3679], "bonded_neighbours_Å": {"H102": "O105 0.97", "O105": "H102 0.97, Si81 1.64", "Mo112": "O98 1.86, O120 2.14, Cl114 2.28, Cl116 2.29, Cl115 2.31, Cl113 2.43", "Cl115": "Mo112 2.31", "O120": "H128 0.99, C118 1.48, Mo112 2.14", "H128": "O120 0.99"}, "bader_charges_e": {"H102": 0.64, "O105": -1.45, "Mo112": 2.34, "Cl115": -0.47, "O120": -1.17, "H128": 0.65, "sum over the atoms from the gas": 0.12}, "moments_muB": {"cell": 1.0, "Mo112": 0.79}, "gap_eV": {"r²SCAN+rVV10": 0.88, "HSE06-D3(BJ)": 2.1}, "dipole_e_Å": -0.11}, {"state": "the saddle", "is": "a saddle", "energy_eV": -0.44, "lengths_Å": {"Mo112–O120": 1.92, "H128–O105": 0.99, "H102–Cl115": 1.45, "O120–H128": 1.74, "O105–H102": 1.36, "Mo112–Cl115": 2.55}, "angles_deg": {"H128–O120–Mo112": 113, "Cl115–Mo112–O120": 85, "O120–H128–O105": 156, "H102–O105–H128": 92, "O105–H102–Cl115": 162, "Mo112–Cl115–H102": 94}, "imaginary_wavenumber_per_cm": 124, "stiff_vibrations_per_cm": [1334, 1385, 3056, 3179], "bonded_neighbours_Å": {"H102": "Cl115 1.45", "O105": "H128 0.99, Si81 1.66", "Mo112": "O98 1.87, O120 1.92, Cl116 2.29, Cl113 2.33, Cl114 2.37, Cl115 2.55", "Cl115": "H102 1.45, Mo112 2.55", "O120": "C118 1.45, Mo112 1.92", "H128": "O105 0.99"}, "bader_charges_e": {"H102": 0.51, "O105": -1.42, "Mo112": 2.35, "Cl115": -0.45, "O120": -1.07, "H128": 0.65}, "moments_muB": {"cell": 1.0, "Mo112": 0.79}, "gap_eV": {"r²SCAN+rVV10": 0.76, "HSE06-D3(BJ)": 1.97}, "dipole_e_Å": -0.1}, {"state": "the path's end", "is": "a minimum", "energy_eV": -0.45, "lengths_Å": {"Mo112–O120": 1.9, "H128–O105": 0.98, "H102–Cl115": 1.36, "O120–H128": 1.88, "O105–H102": 1.59, "Mo112–Cl115": 2.6}, "stiff_vibrations_per_cm": [1335, 1979, 3048, 3460], "bonded_neighbours_Å": {"H102": "Cl115 1.36", "O105": "H128 0.98, Si81 1.65", "Mo112": "O98 1.86, O120 1.90, Cl116 2.30, Cl113 2.31, Cl114 2.38, Cl115 2.60", "Cl115": "H102 1.36, Mo112 2.60", "O120": "C118 1.45, Mo112 1.90", "H128": "O105 0.98"}, "bader_charges_e": {"H102": 0.45, "O105": -1.44, "Mo112": 2.34, "Cl115": -0.38, "O120": -1.05, "H128": 0.64}, "moments_muB": {"cell": 1.0, "Mo112": 0.79}, "gap_eV": {"r²SCAN+rVV10": 0.76, "HSE06-D3(BJ)": 1.97}, "dipole_e_Å": -0.04}, {"state": "the surface after the step", "is": "a minimum", "lengths_Å": {"Mo112–O120": 1.9, "H128–O105": 0.97, "O120–H128": 1.89}, "stiff_vibrations_per_cm": [1344, 3068, 3602], "bonded_neighbours_Å": {"O105": "H128 0.97, Si81 1.61", "Mo112": "O98 1.80, O120 1.90, Cl116 2.26, Cl113 2.29, Cl114 2.33", "O120": "C118 1.44, Mo112 1.90", "H128": "O105 0.97"}, "bader_charges_e": {"O105": -1.48, "Mo112": 2.31, "O120": -1.06, "H128": 0.64}, "moments_muB": {"cell": 1.0, "Mo112": 0.77}, "gap_eV": {"r²SCAN+rVV10": 1.12, "HSE06-D3(BJ)": 2.37}, "band_edges_from_the_vacuum_eV": {"r²SCAN+rVV10": {"highest_filled": -5.74, "lowest_empty": -4.62}, "HSE06-D3(BJ)": {"highest_filled": -6.69, "lowest_empty": -4.33}}, "dipole_e_Å": 0.04}, {"state": "the leaving gas", "is": "a molecule of HCl", "lengths_Å": {"H102–Cl115": 1.28}, "stiff_vibrations_per_cm": [2968], "bonded_neighbours_Å": {"H102": "Cl115 1.28", "Cl115": "H102 1.28"}, "bader_charges_e": {"H102": 0.29, "Cl115": -0.29}, "homo_lumo_gap_eV": {"r²SCAN+rVV10": 7.77, "HSE06-D3(BJ)": 8.29}}]}, "structures": {"about": "Positions in Å of the reacting groups and the atoms that hold them, with the vacuum along +z. The slab is periodic in its plane, so two bonded atoms may be printed a cell apart. The minima and saddles are r²SCAN+rVV10's.", "the path's start": "Si81 5.06 12.22 12.74; O98 1.28 11.18 13.84; H102 4.91 10.49 14.17; O105 4.84 11.46 14.18; Mo112 1.13 10.85 15.66; Cl113 -0.35 12.76 15.82; Cl114 -0.62 9.42 15.38; Cl115 2.67 9.12 15.56; Cl116 1.06 10.77 17.95; C117 4.07 14.23 15.76; C118 3.17 13.35 16.60; C119 3.83 12.95 17.91; O120 2.84 12.14 15.83; H121 5.05 13.77 15.64; H122 3.62 14.43 14.78; H123 4.20 15.19 16.26; H124 2.20 13.83 16.77; H125 3.18 12.31 18.50; H126 4.76 12.43 17.71; H127 4.05 13.85 18.48; H128 3.61 11.86 15.28", "the saddle": "Si81 5.06 12.29 12.76; O98 1.42 11.30 13.78; H102 4.15 10.47 14.60; O105 4.76 11.63 14.25; Mo112 1.39 11.18 15.64; Cl113 -0.25 12.78 16.03; Cl114 -0.21 9.46 15.33; Cl115 3.28 9.51 15.26; Cl116 1.54 10.47 17.82; C117 4.06 14.50 15.83; C118 3.00 13.72 16.58; C119 3.38 13.45 18.02; O120 2.81 12.46 15.90; H121 5.03 14.01 15.92; H122 3.79 14.62 14.78; H123 4.15 15.50 16.26; H124 2.04 14.26 16.53; H125 2.59 12.94 18.56; H126 4.29 12.84 18.07; H127 3.58 14.41 18.51; H128 4.17 12.17 14.86", "the path's end": "Si81 5.06 12.29 12.77; O98 1.40 11.27 13.81; H102 4.03 10.25 14.67; O105 4.76 11.59 14.23; Mo112 1.30 11.18 15.67; Cl113 -0.31 12.79 16.03; Cl114 -0.32 9.48 15.32; Cl115 3.19 9.42 15.34; Cl116 1.41 10.43 17.84; C117 4.02 14.42 15.89; C118 2.93 13.67 16.64; C119 3.31 13.41 18.08; O120 2.73 12.41 15.97; H121 4.98 13.92 15.98; H122 3.75 14.54 14.84; H123 4.12 15.42 16.31; H124 1.99 14.22 16.58; H125 2.50 12.90 18.62; H126 4.20 12.79 18.14; H127 3.51 14.36 18.58; H128 4.21 12.11 14.84"}, "notes_on_the_results": {"doubts": ["This path's product lies 0.7 eV above the lowest that was found in r²SCAN+rVV10, so the rise to it is this path's alone, and the step's may be far lower."]}, "run_times": ["search for the lowest product with the learned potential PET-MAD and D3(BJ), 2 runs (118 to 128 atoms): 513 to 876 s each on 16 vCPUs (AMD EPYC).", "first guesses at the step's saddles with the learned potential PET-MAD and D3(BJ), 2 runs (118 to 128 atoms): 398 to 506 s each on 16 vCPUs (AMD EPYC).", "relaxations with a learned potential, and not DFT, 3 runs (116 to 128 atoms): 38 to 58 s each on one shared H100.", "checks of the proposed structures with the learned potential PET-MAD and D3(BJ), 3 runs (118 to 128 atoms): 42 to 452 s each on 8 vCPUs (AMD EPYC).", "r²SCAN+rVV10 relaxation in our DFT code, with the learned potential PET-MAD choosing the steps, 15 runs (112 to 128 atoms): 25 to 466 s each on 16 vCPUs (AMD EPYC, AMD EPYC 9755, Intel Xeon).", "r²SCAN+rVV10 single point in our DFT code, with a search for lower electronic states, 18 runs (112 to 128 atoms): 40 to 470 s each on 16 vCPUs (AMD EPYC, Intel Xeon, Intel Xeon 6975P-C).", "r²SCAN+rVV10 relaxation of a molecule in our DFT code, with the learned potential PET-MAD choosing the steps, 3 runs (2 to 12 atoms): 14 to 64 s each on 8 vCPUs (AMD EPYC, AMD EPYC 9755).", "r²SCAN+rVV10 single point of a molecule in our DFT code, with a search for lower electronic states, 3 runs (2 to 12 atoms): 23 to 55 s each on 8 vCPUs (AMD EPYC, AMD EPYC 9755).", "search for the step's paths with the learned potential PET-MAD and D3(BJ) (128 atoms): 3,613 s on 16 vCPUs (Intel Xeon).", "searches for saddles and their ends with a learned potential, and not DFT, 3 runs (128 atoms): 34 to 216 s each on one shared H100.", "turning groups about their bonds, with no energies: 2 s on 4 vCPUs (AMD EPYC).", "r²SCAN+rVV10 search for saddles and their ends in our DFT code, with the learned potential PET-MAD choosing the steps (128 atoms): 3,083 s on 16 vCPUs (AMD EPYC).", "rev-vdW-DF2 single point in our DFT code, with a search for lower electronic states, 2 runs (116 to 126 atoms): 110 to 123 s each on 16 vCPUs (AMD EPYC, Intel Xeon).", "RPBE single point in our DFT code, with a search for lower electronic states, 2 runs (116 to 126 atoms): 99 to 188 s each on 16 vCPUs (AMD EPYC, Intel Xeon).", "HSE06-D3(BJ) single point in our DFT code, with a search for lower electronic states (126 atoms): 297 s on 16 vCPUs (AMD EPYC).", "ωB97M-V single point in our DFT code, with a search for lower electronic states (126 atoms): 837 s on 16 vCPUs (AMD EPYC).", "rev-vdW-DF2 single point of a molecule in our DFT code, with a search for lower electronic states, 2 runs (2 to 12 atoms): 15 to 27 s each on 8 vCPUs (AMD EPYC, Intel Xeon).", "RPBE single point of a molecule in our DFT code, with a search for lower electronic states, 2 runs (2 to 12 atoms): 8 to 12 s each on 8 vCPUs (AMD EPYC, Intel Xeon).", "HSE06-D3(BJ) single point of a molecule in our DFT code, with a search for lower electronic states, 2 runs (2 to 12 atoms): 14 to 24 s each on 8 vCPUs (AMD EPYC, Intel Xeon).", "HSE06-D3(BJ) single point in our DFT code, with a search for lower electronic states (116 atoms): 17 s on one H200.", "rev-vdW-DF2 single points on 4 structures in our DFT code, with a search for lower electronic states (128 atoms): 888 s on 16 vCPUs (Intel Xeon).", "RPBE single points on 4 structures in our DFT code, with a search for lower electronic states (128 atoms): 851 s on 16 vCPUs (Intel Xeon).", "HSE06-D3(BJ) single points on 4 structures in our DFT code, with a search for lower electronic states (128 atoms): 2,362 s on 16 vCPUs (Intel Xeon).", "r²SCAN+rVV10 force constants by finite differences in our DFT code, 5 runs (116 to 128 atoms): 1,108 to 2,431 s each on 16 vCPUs (AMD EPYC, Intel Xeon).", "r²SCAN+rVV10 force constants by finite differences in our DFT code, 2 runs (2 to 12 atoms): 33 to 140 s each on 8 vCPUs (Intel Xeon).", "single points of a molecule or a capped cluster in HSE06-D3(BJ), ωB97M-V, r²SCAN+rVV10, in a triple-zeta basis, in our DFT code, 7 runs (2 to 25 atoms): 7 to 495 s each on 8 vCPUs (Intel Xeon).", "CCSD(T) of a molecule or a capped cluster in a triple-zeta basis, with MP2 in a quadruple-zeta one, in our DFT code (13 atoms): 1,195 s on 16 vCPUs (Intel Xeon).", "CCSD(T) of a molecule or a capped cluster in a triple-zeta basis, with MP2 in a quadruple-zeta one, in our DFT code, 2 runs (2 to 12 atoms): 14 to 32 s each on 8 vCPUs (Intel Xeon).", "CCSD(T) of a molecule or a capped cluster in a triple-zeta basis, with MP2 in a quadruple-zeta one, in our DFT code, 4 runs (23 to 25 atoms): 3,509 to 15,901 s each on 32 vCPUs (Intel Xeon)."]}